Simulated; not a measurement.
{"formula": "Sr2NpPuN4", "space_group": "P2/m", "property": "band gap", "method": {"name": "HSE06, without phonons or spin–orbit coupling", "program": "dft", "known_error": "We have no test on such magnets, and in our tests on four magnetic dioxides of actinides HSE06 missed the measured gap by 0.3 eV on average."}, "notes": ["HSE06 with spin–orbit coupling isn't set up here for magnets.", "Spin–orbit coupling, which is left out, splits a partly filled f shell, and may change this gap markedly.", "Coordinates of k are in the reciprocal axes of the conventional cell.", "The remaining notes are on the crystal's structure and ground state.", "A partly filled 5f shell has several states in r²SCAN, and a calculation can end in one that is up to 0.1 eV per atom above the lowest, with another gap and another ranking of the magnetic orders. In our tests, r²SCAN's volumes for metals with moments on uranium, plutonium or americium ran from 6% too small to 15% too large.", "The ground state's moments on neptunium and plutonium are the spins alone, without the orbital moments that spin–orbit coupling brings. The real moments on neptunium and plutonium, and their order, may be quite different, and in many such metals they vanish.", "DFT can miss strong correlation in the 5f bands of neptunium and plutonium, so the real states at the Fermi level may be quite different.", "r²SCAN can give a metal moments that are too large, or that the real one lacks, and can choose the wrong order."], "caution": "Some of these results are doubtful; see the notes after them.", "values": {"band_gap_eV": 0.79, "gap_type": "direct", "valence_top_at": "zone-boundary point k = (0.5, 0.5, −0.5)", "conduction_bottom_at": "zone-boundary point k = (0.5, 0.5, −0.5)", "least_direct_gap_eV": 0.79, "band_gap_with_spin_orbit_eV": null}, "structure": {"cell": {"a": 6.217, "b": 3.584, "c": 6.33, "beta": 109.42}, "sites": [["Sr", "1a", 0, 0, 0], ["Sr", "1e", 0.5, 0.5, 0], ["Np", "1f", 0, 0.5, 0.5], ["Pu", "1g", 0.5, 0, 0.5], ["N", "2m", 0.2314, 0, 0.7028], ["N", "2n", 0.2636, 0.5, 0.2959]], "relaxed_in": "r²SCAN", "starting_structure": "a calculated one from the Alexandria database"}, "ground_state": {"method": "r²SCAN", "program": "dft", "energy_above_hull_meV_per_atom": 9, "band_gap_eV": 0.0, "band_gap_with_spin_orbit_eV": 0.0, "magnetic_order": "ferromagnetic", "kind_of_order_is_decided_in_this_method": false}, "notes_on_the_results": {"notes": ["Both edges belong to the majority spin.", "HSE06's state is the lower of two that were found with the d or f orbitals filled differently, by 3 meV per atom.", "The structure was relaxed as a metal's, since r²SCAN leaves it no gap.", "The remaining notes are on the crystal's structure and ground state.", "The magnetic order is undecided, since the lowest states are too close to rank with confidence.", "The magnetic order is in doubt, since the runs that ranked the orders may have filled the orbitals differently.", "The ground state's bands, in r²SCAN, touch or overlap only slightly, and that functional can close a real gap.", "Spin–orbit coupling takes the ground state's density of states at the Fermi level from 0.10 to 0.25 per eV per atom."]}, "run_times": {"this_property": ["HSE06 single point with band energies, 3 runs (8 atoms, 128 k-points, spin-polarised): from 13 min to 18 min (both of those: bands at 4 k-points) on 16 vCPUs (AMD EPYC), summing to 47 min.", "PBEsol+U single point, with its SCF unconverged (8 atoms, 16 k-points, spin-polarised): 39 s on 4 vCPUs (Intel Xeon).", "PBEsol+U single point, 2 runs (8 atoms, 16 k-points, spin-polarised): 9 to 26 s each on 4 vCPUs (AMD EPYC).", "PBEsol+U search for the lowest filling of the orbitals (8 atoms, 16 k-points, spin-polarised, light settings): 1.8 min on 4 vCPUs (Intel Xeon).", "Together these used 13 vCPU-hours."]}}